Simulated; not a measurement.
{"conductor": "Ir (fcc)", "boundary": "Σ25 (430)[001] symmetric tilt boundary", "disorientation_deg": 16.3, "series": ["The resistance of grain boundaries in Ir (fcc): symmetric tilt about [001]", "The resistance of the Σ25 (430)[001] symmetric tilt boundary in cubic conductors"], "method": "Landauer transmission at zero bias between two semi-infinite perfect crystals, from plane-wave PAW DFT in our DFT code, in r²SCAN, PBEsol, LAK (the meta-GGA of Lebeda, Aschebrock and Kümmel) and PBEsol+SOC (with spin–orbit coupling), all on one structure. The junction's potential comes from a slab of 251 atoms, with about 15 Å or more of each crystal, k-points that span 38 Å or more, a Gaussian smearing of 0.1 eV and no search for lower electronic states. In r²SCAN, PBEsol and LAK the program then solved that slab again with Fermi–Dirac occupations at 300 K, on k-points that it chose for an error of 1% in the resistance (80 inequivalent ones in r²SCAN, where the table of runs counts the first run's). Each crystal's potential comes from a bulk run of its own. The plane waves fade out smoothly around 570 eV in r²SCAN, 330 eV in PBEsol, 570 eV in LAK and 330 eV in PBEsol+SOC. The conductance per area, G, is averaged over the electrons' energies at 300 K, with the atoms at rest, and is summed over 258 inequivalent k-points in r²SCAN, which the program refined. With G₁ and G₂ the perfect crystals' ballistic conductances, the specific resistance is 1/G − (1/G₁ + 1/G₂)/2, a formula that takes the arriving electrons' directions to be randomised. 1 fΩ m² is 10⁻¹⁵ Ω m². In PBEsol+SOC we left out the program's second self-consistent run, at 300 K and on refined k-points.", "structure_found_by": "The clean boundary is flat, ordered and at 0 K. 3,299 trials on interatomic potentials, ranked by the learned potential PET-MAD, proposed its forms. r²SCAN relaxed the best in a periodic bicrystal, whose boundaries are about 12 Å apart, and this is the lowest that ended soundly, or the simplest that ties with it. It was then set between two perfect crystals at r²SCAN's lattice, which were held at the offset of that bicrystal's grains, and r²SCAN relaxed the 19 Å between them again, in a slab with about 7 Å or more of each.", "tests": "On 15 ordered grain boundaries in 11 conductors, 25 Å of each crystal in the slab changed the resistance by at most 0.5%. Relaxing a region about 10 Å thicker around each of those boundaries changed its resistance by at most 2%. As a second code, SIESTA with TBtrans repeated 200 of our smaller ordered boundaries in PBEsol, on the same structures and by the same formula. Of those, 95 had a guest, and 183 were drawn at random. It gave no result on 2 more. Our DFT code's whole resistance differed from SIESTA's by a median 1.3%, and by at most 20%.", "lab_check": "This method missed its lab check. As a share of what measured polycrystals show for each boundary crossed, which is itself uncertain by up to twofold, the median resistance of clean coincidence boundaries was about 90% in Al, 20% in Cu and 20% in Ni. Against less certain measurements it was about 50% in Au and 80% in Mo. Aluminium's coherent twin resisted 9 times as much as in its one measurement, in each of two programs. Earlier studies by this method missed too, as real boundaries in bulk metals resisted more than the calculated ones.", "doubts": ["Some of these results are doubtful; see the notes after them."], "results": {"r²SCAN": {"specific_resistance_fOhm_m2": 0.408, "conductance_per_fOhm_m2": 1.111, "perfect_crystal's_ballistic_conductance_per_fOhm_m2": 2.03, "percent_of_channels_reflected": 45.3, "program's_estimate_of_the_k_sum's_error_in_the_conductance_percent": 0.9}, "PBEsol": {"specific_resistance_fOhm_m2": 0.403, "conductance_per_fOhm_m2": 1.122, "perfect_crystal's_ballistic_conductance_per_fOhm_m2": 2.05, "percent_of_channels_reflected": 45.2, "program's_estimate_of_the_k_sum's_error_in_the_conductance_percent": 0.9}, "LAK": {"specific_resistance_fOhm_m2": 0.423, "conductance_per_fOhm_m2": 1.084, "perfect_crystal's_ballistic_conductance_per_fOhm_m2": 2.0, "percent_of_channels_reflected": 45.8, "program's_estimate_of_the_k_sum's_error_in_the_conductance_percent": 0.9}, "PBEsol+SOC": {"specific_resistance_fOhm_m2": 0.433, "conductance_per_fOhm_m2": 1.054, "perfect_crystal's_ballistic_conductance_per_fOhm_m2": 1.94, "percent_of_channels_reflected": 45.6, "program's_estimate_of_the_k_sum's_error_in_the_conductance_percent": 0.9}}, "range_across_methods_as_percent_of_their_mean": 7.3, "resistivity_that_one_such_boundary_across_a_line_every_10_nm_would_add_uOhm_cm": {"r²SCAN": 4.08, "PBEsol": 4.03, "LAK": 4.23, "PBEsol+SOC": 4.33}, "copper_calculated_likewise": {"boundary": "Σ25 (430)[001] symmetric tilt boundary", "specific_resistance_fOhm_m2": {"r²SCAN": 0.0798, "PBEsol": 0.0795, "LAK": 0.081}, "this_boundary's_over_that": {"r²SCAN": 5.1, "PBEsol": 5.1, "LAK": 5.2}}, "the_boundary": {"about": "In r²SCAN, for the clean boundary in the periodic bicrystal. A bond joins atoms within 3.28 Å. An atom is disturbed if its neighbours lie, as a root mean square, over a tenth of the shortest bond from their places in either grain.", "lattice_constants_A": [3.845, 3.845, 3.845], "energy_J_m2": 1.792, "excess_volume_A3_per_A2": 0.35, "repeat's_area_A2": 73.9, "the_boundary's_plane_is": "no mirror or glide plane", "disturbed_atoms_per_nm2": 29.8, "net_bonds_missing_per_nm2": 21.6, "shortest_distances_A": {"bicrystal": {"Ir–Ir": 2.37}, "bulk": {"Ir–Ir": 2.72}}}, "its_electrons": {"method": "r²SCAN", "percent_reflected_at_0.15_eV_below_the_Fermi_level_at_it_and_0.15_eV_above": [46, 45, 44], "least_and_most_Bader_charge_e": {"between_the_crystals": {"Ir": [-0.03, 0.04]}, "in_the_lower_crystal": {"Ir": 0.0}}}, "structure": {"repeat_in_the_plane_A": [[7.69, 0.0, 0.0], [-1.9225, 9.6125, 0.0]], "lower_crystal": {"fills_the_heights_below_A": 3.03, "vectors_A": [[-3.845, 0.0, 0.0], [1.9225, -9.6125, 0.0], [0.0, 2.6915, 0.3845]], "atoms_A": [["Ir", 2.891, 6.147, 6.298]]}, "atoms_between_A": [["Ir", 6.735, 3.847, 3.213], ["Ir", 2.889, 3.847, 3.216], ["Ir", -0.955, 6.536, 3.609], ["Ir", 2.889, 6.534, 3.621], ["Ir", -0.956, 9.216, 3.992], ["Ir", 2.891, 9.216, 3.991], ["Ir", 0.968, 2.295, 4.366], ["Ir", 4.81, 2.296, 4.367], ["Ir", 0.962, 4.994, 4.765], ["Ir", 4.815, 4.994, 4.757], ["Ir", 0.965, 7.682, 5.156], ["Ir", 4.812, 7.68, 5.159], ["Ir", 2.892, 0.751, 5.525], ["Ir", 6.731, 0.754, 5.525], ["Ir", 2.886, 3.456, 5.879], ["Ir", 6.736, 3.454, 5.875], ["Ir", 2.889, 6.153, 6.297], ["Ir", -0.956, 6.153, 6.311], ["Ir", -0.959, 8.824, 6.692], ["Ir", 2.89, 8.824, 6.699], ["Ir", 0.969, 1.906, 7.038], ["Ir", 4.81, 1.904, 7.04], ["Ir", 4.809, 4.62, 7.435], ["Ir", 0.968, 4.617, 7.452], ["Ir", 0.972, 7.306, 7.875], ["Ir", 4.803, 7.307, 7.886], ["Ir", 6.731, 0.359, 8.231], ["Ir", 2.883, 0.36, 8.232], ["Ir", 6.736, 3.072, 8.527], ["Ir", 2.891, 3.097, 8.544], ["Ir", 2.887, 5.778, 8.992], ["Ir", -0.959, 5.787, 8.993], ["Ir", -0.967, 8.446, 9.428], ["Ir", 2.889, 8.403, 9.472], ["Ir", 4.806, 1.521, 9.698], ["Ir", 0.967, 1.53, 9.704], ["Ir", 4.852, 4.231, 10.065], ["Ir", 0.946, 4.256, 10.126], ["Ir", 0.937, 6.931, 10.584], ["Ir", 4.809, 6.884, 10.642], ["Ir", 2.874, -0.022, 10.955], ["Ir", 4.811, 9.557, 10.969], ["Ir", 6.735, 2.648, 11.094], ["Ir", 2.891, 2.7, 11.1], ["Ir", -0.936, 5.323, 11.692], ["Ir", 2.854, 8.092, 12.304], ["Ir", 0.959, 1.261, 12.331], ["Ir", 4.806, 1.228, 12.332], ["Ir", -0.964, 8.071, 12.355], ["Ir", 4.132, 4.94, 12.384], ["Ir", 1.783, 5.271, 12.388], ["Ir", 6.715, 2.728, 13.553], ["Ir", 2.876, 2.74, 13.557], ["Ir", 4.807, 9.583, 13.706], ["Ir", 2.867, -0.016, 13.708], ["Ir", 4.795, 6.91, 14.056], ["Ir", 0.93, 6.942, 14.109], ["Ir", 0.921, 4.255, 14.587], ["Ir", 4.835, 4.222, 14.659], ["Ir", 0.943, 1.546, 14.956], ["Ir", 4.802, 1.541, 14.959], ["Ir", 2.875, 8.419, 15.218], ["Ir", -0.981, 8.429, 15.231], ["Ir", -0.976, 5.788, 15.659], ["Ir", 2.875, 5.792, 15.672], ["Ir", 6.728, 3.097, 16.135], ["Ir", 2.868, 3.101, 16.136], ["Ir", 2.877, 0.362, 16.419], ["Ir", 6.708, 0.365, 16.429], ["Ir", 4.796, 7.313, 16.785], ["Ir", 0.951, 7.314, 16.799], ["Ir", 0.95, 4.632, 17.228], ["Ir", 4.797, 4.635, 17.252], ["Ir", 4.785, 1.92, 17.622], ["Ir", 0.962, 1.919, 17.625], ["Ir", -0.973, 8.837, 17.972], ["Ir", 2.874, 8.84, 17.979], ["Ir", -0.97, 6.165, 18.373], ["Ir", 2.874, 6.165, 18.369], ["Ir", 2.875, 3.47, 18.799], ["Ir", 6.719, 3.464, 18.8], ["Ir", 2.875, 0.761, 19.146], ["Ir", 6.718, 0.763, 19.143], ["Ir", 0.952, 7.694, 19.519], ["Ir", 4.797, 7.696, 19.514], ["Ir", 0.951, 5.001, 19.914], ["Ir", 4.798, 5.003, 19.924], ["Ir", 0.952, 2.303, 20.301], ["Ir", 4.797, 2.306, 20.304], ["Ir", -0.968, 9.228, 20.682], ["Ir", 2.874, 9.227, 20.682], ["Ir", -0.97, 6.545, 21.051], ["Ir", 2.875, 6.544, 21.05], ["Ir", 6.722, 3.856, 21.46], ["Ir", 2.875, 3.857, 21.458]], "upper_crystal": {"fills_the_heights_above_A": 21.642, "vectors_A": [[3.845, 0.0, 0.0], [-1.9225, 9.6125, 0.0], [0.0, -2.6915, 0.3845]], "atoms_A": [["Ir", 2.877, 3.466, 18.758]]}}, "notes_on_the_results": {"doubts": ["In the transmission's longer slab r²SCAN leaves a force of 0.13 eV/Å on a relaxed atom."]}, "run_times": ["r²SCAN relaxation between two leads, in our DFT code (167 atoms): 35 s on one H200.", "r²SCAN transmission in our DFT code (251 atoms): 5,205 s on one H200.", "PBEsol transmission in our DFT code (251 atoms): 1,602 s on one H200.", "LAK transmission in our DFT code (251 atoms): 5,029 s on one H200.", "transmission in our DFT code, with no result as it passed its time limit: 7,204 s on one H200.", "PBEsol+SOC transmission in our DFT code, in which at least one calculation stopped for want of memory: 359 s on 32 vCPUs (AMD EPYC).", "PBEsol+SOC transmission in our DFT code (251 atoms): 1,649 s on one H200."]}